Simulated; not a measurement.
{"formula": "EuVO4", "space_group": "I4_1/amd", "property": "relaxed structure and ground state", "method": {"name": "PBE+U (U = 2.4 eV on V)", "program": "dft", "in_general": "The crystal is relaxed with density functional theory in a plane-wave PAW code, using PBE+U, with spin. That is PBE, a GGA functional, with Dudarev's U of 2.4 eV on V, 2.8 eV on Cr, 3.9 eV on Mn, 3.5 eV on Fe, 3.32 eV on Co, 6.2 eV on Ni, 4.38 eV on Mo and 6.2 eV on W. DFT starts from a learned potential's guess (PET-MAD or PET-OMat) where that lies near the starting structure, and from the starting structure too where the guess goes far. A few collinear magnetic orders are tried wherever a moment survives, and the relaxation keeps the starting symmetry unless such an order, or an order of the orbitals, lowers it. All this is at 0 K, for perfectly ordered crystals, without zero-point energy, spin–orbit coupling or long-range dispersion forces. Each U acts on the metal's d orbitals, made orthogonal to its neighbours' orbitals. The values are those that Wang et al. use (2021, Sci. Rep. 11, 15496), but we refitted V's, Cr's and Fe's to measured enthalpies, since theirs act on other orbitals and are too strong on these. With a U the d electrons can settle in several states. So where a magnetic ion's electrons have a choice of orbitals, or a magnet has little or no gap, the DFT code searches for the lowest state within the cell. Where its orbitals have less symmetry than the crystal, the atoms are free to follow.", "caveats": ["The reference energies of O₂, F₂, Cl₂ and each metal with a U, and most values of U, were fitted to measured formation enthalpies, which may have included this crystal's."]}, "caution": "Some of these results are doubtful; see the notes after them.", "structure": {"origin_choice": 2, "cell": {"a": 7.338, "c": 6.423}, "sites": [["Eu", "4a", 0, 0.75, 0.125], ["V", "4b", 0, 0.25, 0.375], ["O", "16h", 0, 0.0689, 0.2043]], "relaxed_in": "PBE+U (U = 2.4 eV on V)", "starting_structure": "a calculated one from the Materials Project", "before_relaxation": {"space_group": "I4_1/amd", "origin_choice": 2, "cell": {"a": 7.295, "c": 6.402}, "sites": [["Eu", "4a", 0, 0.75, 0.125], ["V", "4b", 0, 0.25, 0.375], ["O", "16h", 0, 0.0685, 0.2043]]}}, "values": {"volume_Å3_per_atom": 14.41, "density_g_per_cm3": 5.13, "formation_energy_eV_per_atom": -2.891, "band_gap_eV": 0.0, "magnetic_order": "ferromagnetic", "net_spin_moment_μB_per_formula_unit": 6.0, "largest_atomic_spin_moment_μB": 6.02}, "notes_on_the_results": {"notes": ["Relaxed EuVO₄: space group I4_1/amd, 12 atoms in the primitive cell, 14.41 Å³ per atom, 5.13 g/cm³", "Neighbours: Eu has 8 O (4 at 2.39 and 4 at 2.50 Å) [distorted EuO₈ triangular dodecahedron]. V has 4 O at 1.72 Å [VO₄ tetrahedron, angles 101 to 114°]. O has 1 V at 1.72 Å and 2 Eu at 2.39 and 2.50 Å. The shortest Eu–V distance is 3.21 Å.", "Formation energy: −2.891 eV per atom, from bcc Eu (space group Im-3m, taken as ferromagnetic), V's fitted energy and O₂'s fitted energy.", "PBE binds trivalent Eu too weakly, by about 0.5 eV for each Eu atom beyond its usual error, in our test against measurement.", "A moment of about 6 μB marks Eu as trivalent, or nearly so. The real trivalent ion has no moment in its ground state, since its orbital moment, which is left out here, cancels its spin. PBE+U also puts its one empty majority-spin 4f level at or just above the Fermi level, which closes any real gap or makes it far too narrow.", "Magnetism: ferromagnetic, with a net moment of 6.00 μB per formula unit (μ₀M = 0.809 T). The moments within atomic spheres, whose radii are about 0.4 of each atom's shortest bond and so grow with it, are Eu 6.02, V 0.03, O −0.05 μB.", "This is the lowest state found from 14 collinear starts. On the structure relaxed from parallel spins, rougher runs with fewer k-points give the states these energies in meV per Eu, by the share of Eu–Eu pairs that are opposed: parallel, 0; 1/4 at 4.00 Å and 1/4 at 6.06 Å, +16.5; 1/4 at 4.00 Å and 3/4 at 6.06 Å, +20; half at 4.00 Å and half at 6.06 Å, +25; all at 4.00 Å and all at 6.06 Å, +39. With each relaxed and with the full k-points, the best other state of short period lies 18.8 meV per Eu higher. An order that turns over less often, as with two layers up and two down, or unevenly, as with one spin in four, lies closer to parallel spins, at +15.3 meV per Eu with the full k-points, but isn't counted as the best other state. The list leaves out further states, from +33 up.", "Occupations of the d shells' natural orbitals, out of 1 for each spin, with U = 2.4 eV on V: V, majority 0.36 × 2, 0.34, 0.31, 0.29 and minority 0.35 × 2, 0.33, 0.29, 0.28.", "Band gap (PBE+U): none, as the valence and conduction bands overlap, by at least 0.06 eV. The density of states at the Fermi level, averaged over about 0.1 eV, is 1.66 per eV per atom. Its spin polarisation is 100%, in favour of the majority spin. It is a half-metal: the minority spin has a gap of 3.25 eV, with the Fermi level 0.60 eV above the gap's lower edge. But PBE puts europium's filled 4f states too high, which often closes a gap, and makes what is said of the two spins unreliable. The electrons here nearly fill whole bands, so the real crystal may well be a semiconductor."], "on_the_method": {"caveats": ["A moment of about 6 μB marks Eu as trivalent, or nearly so. The real trivalent ion has no moment in its ground state, since its orbital moment, which is left out here, cancels its spin. PBE+U also puts its one empty majority-spin 4f level at or just above the Fermi level, which closes any real gap or makes it far too narrow.", "The density of states at the Fermi level, averaged over about 0.1 eV, is 1.66 per eV per atom. Its spin polarisation is 100%, in favour of the majority spin. It is a half-metal: the minority spin has a gap of 3.25 eV, with the Fermi level 0.60 eV above the gap's lower edge. But PBE puts europium's filled 4f states too high, which often closes a gap, and makes what is said of the two spins unreliable.", "PBE binds trivalent Eu too weakly, by about 0.5 eV for each Eu atom beyond its usual error, in our test against measurement."]}}, "run_times": {"this_calculation": ["PBE+U single point, 8 runs (spin-polarised): from 19 s (12 atoms, 96 k-points, light settings) to 3.2 min (24 atoms, 48 k-points, light settings) on 4 vCPUs (Intel Xeon), summing to 7.3 min.", "PBE+U relaxation (12 atoms, 6×6×6 k-mesh, spin-polarised, 5 steps): 27 s on 16 vCPUs (Intel Xeon).", "PBE+U single point, 7 runs (spin-polarised, light settings): from 10 s to 21 s (both of those: 12 atoms, 4×4×4 k-mesh) on 4 vCPUs (Intel Xeon), summing to 1.8 min.", "PBE+U single point, 7 runs (spin-polarised): from 6 s (24 atoms, 64 k-points, light settings) to 1.8 min (48 atoms, 128 k-points) on 16 vCPUs, summing to 4.4 min.", "PBE+U relaxation, 5 runs (spin-polarised): from 14 s (12 atoms, 500 k-points, 2 steps) to 85 s (48 atoms, 60 k-points, 6 steps) on 16 vCPUs, summing to 3.7 min.", "PBE+U single point with band energies (12 atoms, 8×8×8 k-mesh, bands at 146 k-points, spin-polarised): 25 s on 16 vCPUs (Intel Xeon).", "PBE+U single point with band energies (12 atoms, 8×8×8 k-mesh, bands at 9 k-points, spin-polarised): 97 s on 4 vCPUs (Intel Xeon).", "Together these used 3.1 vCPU-hours."]}}